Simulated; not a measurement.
{"formula": "KFeVS3", "space_group": "P2_1/m", "property": "orbital make-up of the electronic states", "method": {"name": "r²SCAN, with Löwdin's projections of the states", "program": "our DFT code", "known_error": "In our tests on 61 crystals, our DFT code and VASP agreed within 0.05 eV on a centre and 1 point on a share nine times in ten, but another choice of orbitals often changes a share by 10 to 60% of itself, and typically moves a centre by 0.1 eV, or by 0.3 for an early metal's d and 0.7 for a metal's p."}, "notes": ["Our DFT code projects the states on free atoms' orbitals, made orthogonal by Löwdin's method, and our own script averages over energy, so counts and shares are approximate.", "A shell's centre is the mean energy of the middle 80% of its filled states, over all its element's atoms, and its marks are the means around their 10% and 90% points. Its count includes its share of the bonds, so a formally empty shell has one too.", "Energies are from the valence-band top, and states are counted down to −12 eV, or −17 for K 3p, V 3d and S 3p. A shell may have gaps between its marks, so its centre is a mean and needn't be a level. Weight in a distant band can pull a mark far out, and the centre too.", "The shares of the highest filled and the lowest empty state are means over any states that are degenerate with them. Those within 0.3 eV can differ, since a flatter band nearby can outweigh that state.", "The rest of the states lies in shells that aren't named, such as most elements' outer s, or in no orbital, as between the atoms. Most metals' empty p shells aren't projected on, so their neighbours' counts and shares take in part of that weight.", "The remaining notes are on the crystal's structure and ground state.", "r²SCAN's large moments can open a gap in a chalcogenide or pnictide of Fe, Co or Ni that is really a metal, as FeSe is, though a real gap may also be over twice as wide.", "r²SCAN can choose the wrong magnetic order, or give one to a crystal that really has none."], "values": {"filled_shells": {"K 3p": {"electrons_per_atom": 6.0, "centre_eV": -14.32, "lower_mark_eV": -14.6, "upper_mark_eV": -14.0}, "Fe 3d": {"electrons_per_atom": 6.4, "centre_eV": -3.8, "lower_mark_eV": -5.7, "upper_mark_eV": -1.2}, "V 3d": {"electrons_per_atom": 3.7, "centre_eV": -1.94, "lower_mark_eV": -5.4, "upper_mark_eV": -0.3}, "S 3p": {"electrons_per_atom": 4.8, "centre_eV": -3.51, "lower_mark_eV": -5.7, "upper_mark_eV": -1.4}}, "shares_within_0.3_eV_of_the_valence_band_top_percent": {"V 3d": 65, "S 3p": 26, "Fe 3d": 7, "the rest": 3}, "shares_within_0.3_eV_of_the_conduction_band_bottom_percent": {"Fe 3d": 61, "V 3d": 23, "S 3p": 11, "the rest": 5}, "shares_of_the_highest_filled_state_percent": {"V 3d": 65, "S 3p": 31, "Fe 3d": 2, "the rest": 1}, "shares_of_the_lowest_empty_state_percent": {"Fe 3d": 66, "V 3d": 22, "S 3p": 6, "the rest": 6}}, "structure": {"cell": {"a": 8.118, "b": 3.656, "c": 9.425, "beta": 116.68}, "sites": [["K", "2e", 0.0034, 0.25, 0.2437], ["Fe", "2e", 0.531, 0.25, 0.6247], ["V", "2e", 0.4656, 0.25, 0.1547], ["S", "2e", 0.3414, 0.25, 0.864], ["S", "2e", 0.6678, 0.25, 0.453], ["S", "2e", 0.7499, 0.25, 0.8694]], "relaxed_in": "r²SCAN", "starting_structure": "a calculated one from the Open Quantum Materials Database"}, "ground_state": {"method": "r²SCAN", "program": "our DFT code", "energy_above_hull_meV_per_atom": 18, "magnetic_order": "antiferromagnetic"}, "notes_on_the_results": {"notes": ["The highest energy at which K 3p holds most of the states is −14.11 eV, with no empty range between that and the next filled states."]}, "run_times": {"this_property": ["Our DFT code, r²SCAN single point with density of states (24 atoms, 96 k-points, 420-point k-mesh for the density of states, spin-polarised): 4.7 min on 16 vCPUs (Intel Xeon)."]}}